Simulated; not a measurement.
{"formula": "Cu2ZnHfS4", "space_group": "I-42m", "property": "band gap", "method": {"name": "HSE06, without phonons or spin–orbit coupling, but for the values that name the coupling", "program": "dft", "known_error": "In our tests on nine compounds of Cu with an early transition metal, HSE06 was usually too wide, by 0.3 eV on average, and in two such oxides of Ag it was within 0.25."}, "notes": ["The change that spin–orbit coupling makes to the gap is from HSE06 made self-consistent with it.", "Coordinates of k are in the reciprocal axes of the conventional cell."], "structure": {"cell": {"a": 5.451, "c": 10.617}, "sites": [["Cu", "4d", 0, 0.5, 0.25], ["Zn", "2a", 0, 0, 0], ["Hf", "2b", 0, 0, 0.5], ["S", "8i", 0.2445, 0.2445, 0.1306]], "relaxed_in": "r²SCAN", "starting_structure": "a calculated one from the Alexandria database"}, "values": {"band_gap_eV": 2.4, "gap_type": "direct", "valence_top_at": "zone-boundary point k = (0, 0, 1)", "conduction_bottom_at": "zone-boundary point k = (0, 0, 1)", "least_direct_gap_eV": 2.4, "band_gap_with_spin_orbit_eV": 2.36, "least_direct_gap_with_spin_orbit_eV": 2.36}, "ground_state": {"method": "r²SCAN", "program": "dft", "energy_above_hull_meV_per_atom": 69, "band_gap_eV": 1.47, "band_gap_with_spin_orbit_eV": 1.42, "magnetic_order": "none"}, "run_times": {"this_property": ["HSE06 single point with band energies, 2 runs (8 atoms): 13 s (3×3×3 k-mesh, bands at 1 k-point) and 62 s (5×5×5 k-mesh, bands at 7 k-points) on 16 vCPUs (AMD EPYC).", "HSE06+SOC single point with band energies (8 atoms, 3×3×3 k-mesh, bands at 1 k-point): 2.0 min on 16 vCPUs (AMD EPYC).", "Together these used 51 vCPU-minutes."]}}